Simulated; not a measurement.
{"formula": "AgMg2InSe4", "space_group": "I-42m", "property": "second-order optical susceptibility", "method": {"name": "r²SCAN perturbation theory to third order, for the electrons at low frequency with the ions held, on the structure from r²SCAN+rVV10", "program": "The DFT code, with our own scripts for the figures over directions", "known_error": "In our tests on 17 crystals with gaps over 1.5 eV in r²SCAN, a main entry was typically 15% from the one measured with infrared light and at worst 3 times it, in NaNO₂, and small entries were far rougher."}, "notes": ["The response has local fields but no excitons, and keeps r²SCAN's own gap, which is about 1.7 eV on its k-mesh, though a mesh can miss the band edges.", "d is half of χ⁽²⁾, in Voigt's notation with x, y and z along a, b and c. Symmetry, and Kleinman's at low frequency, gives the entries that aren't listed, and all change sign in the inverted crystal.", "A powder's d is Kurtz and Perry's root mean square over orientations, which ignores phase matching. The largest d is a size, without its sign.", "A direction in square brackets is a lattice vector's.", "The remaining notes are on the crystal's structure and ground state.", "r²SCAN+rVV10 puts Cu's and Ag's filled d levels too high, so such a compound's gap is typically 0.6 to 1.1 eV too narrow, and can close."], "structure": {"cell": {"a": 6.051, "c": 11.708}, "sites": [["Ag", "2a", 0, 0, 0], ["Mg", "4d", 0, 0.5, 0.25], ["In", "2b", 0, 0, 0.5], ["Se", "8i", 0.2457, 0.2457, 0.371]], "relaxed_in": "r²SCAN+rVV10", "starting_structure": "a calculated one from the Alexandria database"}, "values": {"powder_d_pm_per_V": 9.88, "largest_d_with_pump_and_harmonic_polarised_alike_pm_per_V": 13.5, "light_polarised_for_that_d": "along [221]", "d_pm_per_V": {"d14": -11.7}, "refractive_indices_for_light_polarised": {"across c": 2.376, "along c": 2.344}, "miller_ratio_pm_per_V": 0.102}, "ground_state": {"method": "r²SCAN+rVV10", "program": "dft", "energy_above_hull_meV_per_atom": 17, "magnetic_order": "none"}, "notes_on_the_results": {"notes": ["Miller's ratio is the powder's d over the cube of the mean linear susceptibility. The run bounds its own numerical error at 0.02 pm/V in an entry of d."]}, "run_times": {"this_property": ["r²SCAN DFPT Raman tensors and χ⁽²⁾ with their ground state (8 atoms, 4×4×4 k-mesh, 6×6×6 k-mesh for the density and further k-points of its own for the field's response): 2.6 min on 16 vCPUs (AMD EPYC)."]}}